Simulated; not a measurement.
{"defect": "interstitial O", "place": "0.1 Å into the amorphous Al₂O₃ from interface 2, the N face, (000-1), of GaN under Al₂O₃", "stack": "Al₂O₃ on GaN(0001)", "series": ["interstitial O in a stack of Al₂O₃ on GaN(0001), by its depth at interface 2, the N face, (000-1), of GaN under Al₂O₃"], "model": "The clean cell has 285 atoms and is 11.5 × 11.5 Å in the plane. It repeats 13 Å of GaN and 11 Å of amorphous Al₂O₃, with no vacuum. The cell is a periodic stack of 13 Å of GaN(0001), at its own r²SCAN lattice in the plane, and 11 Å of amorphous Al₂O₃, of about 3.2 g/cm³. The channel's two faces have 14 Ga–O, 12 N–Al, 3 N–H and 1 Ga–H bonds. The film has just enough oxygen to close every shell. The learned potentials NEP89 and PET-MAD melted the film and cooled it over about 110 ps, with restraints that kept the faces' chosen bonds, the layers and a small dipole, and hindered its crystallising. It was chosen from several such quenches for a clean gap and a weak field in the channel, in r²SCAN. r²SCAN made and undid 24 defects in it, to let it settle, and relaxed its atoms and its period. A real interface has many local structures, and this is only one model. The disorder of so small a cell leaves a built-in field of about 0.9 V/nm in the film, in HSE06, which shifts its levels with depth. The Al₂O₃ has partly ordered, following the crystal, with its O in five planes, so it is no true glass, though its band edges are taken as the glass's.", "method": "Plane-wave PAW DFT in our DFT code, with waves that fade out about a cutoff of 510 eV and end at 561, the one k-point (¼, ¼, ¼) and 0.01 eV of Gaussian smearing. The meta-GGA r²SCAN and the screened hybrid HSE06 each relaxed all the atoms, at a fixed lattice. The learned potential PET-MAD, which knows no charge, relaxed 154 starts near this site and proposed 32 forms. Rough neutral single points, and then the relaxed states' orbitals, suggested which charges could be stable with the Fermi level between about -1.2 and 4.3 eV on HSE06's scale below. No charge past ±4 was tried, nor past ±2 in a cell that differs from the clean one only by an O atom or an added H. r²SCAN relaxed the likeliest forms, and some that were built by rule, with the charge +2, +1, 0, −1 or −2. In each charge that it held, it also relaxed any new form among the lowest two that another learned potential found from those forms and 32 or more distortions. That search had two rounds, whose starts and forms are counted together, repeats included. The second had more and other distortions, and handed up to twice as many forms to r²SCAN. HSE06 relaxed the lowest of them and further starts, with the charge +1, 0, −1 or −2. Each charge's lowest state was then solved again, in every functional, with a free spin and a search for lower electronic states. A charge counts only if it stays at the defect. Its periodic images are removed by this study's own solution of Komsa and Pasquarello's model, with a Gaussian charge and a fitted dipole between layers of calculated permittivity, lined up at the far atoms. As a check, HSE06 relaxed each state again in a cell of twice the area, without that search. A layer's band edges are calculated apart, in the same functional on a k-mesh, and lined up by the potential at its inner atoms. They are the bulk material's, and lack a thin layer's confinement, though a monolayer's are those of the lone sheet. A crystal's have r²SCAN's shift from spin–orbit coupling, which nothing else has, and a glass's lie in the tails of its bands. No energy has vibrations or temperature.", "known_errors": "Against 10 measured levels of dangling bonds at Si and SiC under SiO₂, HSE06 was 0.58 eV off on average (28% of the gap). That failed our check, as it did no better between like cases than predicting no change. On Si its +1/0 levels were on average 0.31 eV too low (28%), and its 0/−1 levels 0.13 eV too high (12%). On SiC those of a C adatom over a second-layer C, which may not be the measured centre, were 2.01 eV too high (62%). On the hollow site, which was tried afterwards, its +1/0 level was 0.43 eV too low (13%), and its 0/−1 level 0.92 eV too high (28%). Against 46 measured levels of main-group defects in bulk crystals, placed in the middle of such stacks' channels, HSE06 gave a value for 43, and was 0.13 eV off on average (7% of the gap). That missed our marks, but beat predicting no change between like cases. Against 24 measured levels of transition metals placed likewise, HSE06 was 0.18 eV off on average (13% of the gap). That passed our check. Against 9 measured levels in insulators, which are less surely assigned, HSE06 gave a value for 7, and was 0.54 eV off on average (8% of the insulator's calculated gap), mostly too low. That missed our marks, but beat predicting no change between like cases. Against 36 measured valence offsets at insulators, HSE06 was 0.73 eV off on average (36% of their size), mostly too low. That missed our marks, but beat predicting no change between like cases. HSE06's isotropic hyperfine couplings were a median of 22% from 9 measured ones. That missed our marks, but beat predicting no change between like cases. This stack's HSE06 barrier for holes from GaN into amorphous Al₂O₃, at its (0001) face, is 0.65 eV (60%) under the median of 5 laboratories' measurements, which span 1.4 eV. This stack's HSE06 barrier for holes from GaN into amorphous Al₂O₃, at its (000-1) face, is 0.56 eV (28%) under one laboratory's measurement. This stack's HSE06 barrier for electrons from GaN into amorphous Al₂O₃, at its (0001) face, is 0.40 eV (18%) under one laboratory's measurement. A 4×4 k-mesh moved r²SCAN's formation energies of seven defects by up to 0.03 eV (about 1%) in a stack on Si that is 12 Å wide, and a Si vacancy's by 0.18 eV (about 5%) in one of 11 Å. The search for forms had one round unless the method says two, and it can miss a lower one, above all in a glass. After one round, a harder search put some charge over 0.1 eV lower in r²SCAN in 18 of 70 random defects, by 0.55 eV on average (19% of those formation energies) and up to 1.3. After two, a third round did so in 8 of 50 others, by 0.47 eV on average (23% of those formation energies) and up to 1.0. A state with fewer than two unpaired electrons had our DFT code's light search for lower electronic states, and its standard one lowered none of 180 such states. In 139 defects, VASP's r²SCAN levels on the same structures differed by 0.02 eV on average (0.8% of the first layer's HSE06 gap).", "notes": ["In HSE06 these atoms have left their sites in the clean stack, by up to 2.2 Å: in charge −1 and −2, O185. The energies and levels of such a charge include that rearrangement.", "In HSE06's charge 0 the added atom has displaced one of the stack's own, which leaves O269 as the interstitial. ", "In HSE06's charge −1 and −2 the added atom has pushed one of the stack's own over 2 Å away. The place given is the added atom's, and the trap may lie several Å from it.", "A cell of twice the area moves HSE06's energy of charge −1 by -0.19 eV and −2 by -0.20 eV, so the values aren't converged to better than that.", "In a cell of twice the area, charge −1 and −2 relaxed to other bonds, which is part of its change there.", "The defect may have further levels in its own layer's wider gap, since a charge whose orbital lies in the bands of GaN can't be kept on it here.", "In charge −1 it lies 4.1 Å into the amorphous Al₂O₃ from interface 2, the N face, (000-1), of GaN under Al₂O₃.", "In charge −2 it lies 4.1 Å into the amorphous Al₂O₃ from interface 2, the N face, (000-1), of GaN under Al₂O₃."], "conventions": "Edges, levels and orbitals count from each functional's own valence edge of GaN, where that layer comes nearest to the defect. A formation energy has the Fermi level there, and exchanges atoms with O₂ molecules. Atoms keep their numbers in the clean stack. The near atoms' places count from the defect's centre, with z across the layers. Each is at its periodic image nearest that, so a bond may cross the cell's edge. An IAO charge is an atom's charge in our DFT code's intrinsic atomic orbitals. A distortion includes any shift of whole layers against each other, which so small a cell can exaggerate.", "band_edges_eV": {"HSE06": {"GaN": {"valence": 0.0, "conduction": 3.21}, "amorphous Al₂O₃": {"valence": -1.27, "conduction": 4.17}}, "HISS": {"GaN": {"valence": 0.0, "conduction": 4.06}, "amorphous Al₂O₃": {"valence": -1.54, "conduction": 4.97}}, "TASK": {"GaN": {"valence": 0.0, "conduction": 3.11}, "amorphous Al₂O₃": {"valence": -1.1, "conduction": 5.02}}, "r²SCAN": {"GaN": {"valence": 0.0, "conduction": 2.36}, "amorphous Al₂O₃": {"valence": -1.01, "conduction": 3.37}}, "G₀W₀ from HSE06, in the bulk crystal, on HSE06's scale, with no like correction to the defect's levels": {"known_error": "G₀W₀'s edges aren't shown to be better than the hybrids'. It has no vertex terms or vibrations, its gap of Si is 1.41 eV, or 26% over the 1.12 measured at room temperature, and a start from r²SCAN made seven crystals' gaps 6 to 15% narrower.", "GaN": {"valence": -0.8, "conduction": 3.11}}}, "lowest held charges as the Fermi level rises through the gap of GaN": {"HSE06": ["0", "−2"], "HISS": ["0", "−2"], "TASK": ["0", "−2"], "r²SCAN": ["0", "−2"]}, "charge_transition_levels": [{"charges": "0/−1", "eV": {"HSE06": 2.0, "HISS": 2.57, "TASK": 1.0, "r²SCAN": 1.04}, "against GaN": {"in the gap": ["HSE06", "HISS", "TASK", "r²SCAN"]}, "in_HSE06": {"both_charges_can_be_the_lowest": false, "mass_weighted_distortion_angstrom_root_u": 17.7, "note": "The two charges differ in their bonds, so the distortion and any relaxation energy include that rebonding, which may have a barrier.", "from the edges of GaN, eV": {"over_valence": 2.0, "under_conduction": 1.21}, "from the edges of amorphous Al₂O₃, eV": {"over_valence": 3.28, "under_conduction": 2.16}, "eV in a cell of twice the area": 1.81}}, {"charges": "0/−2", "eV": {"HSE06": 1.55, "HISS": 1.97, "TASK": 0.79, "r²SCAN": 0.83}, "against GaN": {"in the gap": ["HSE06", "HISS", "TASK", "r²SCAN"]}, "in_HSE06": {"both_charges_can_be_the_lowest": true, "mass_weighted_distortion_angstrom_root_u": 19.0, "note": "The two charges differ in their bonds, so the distortion and any relaxation energy include that rebonding, which may have a barrier.", "from the edges of GaN, eV": {"over_valence": 1.55, "under_conduction": 1.66}, "from the edges of amorphous Al₂O₃, eV": {"over_valence": 2.82, "under_conduction": 2.62}, "eV in a cell of twice the area": 1.45}}, {"charges": "−1/−2", "against GaN": {"in the gap": ["HSE06", "HISS", "TASK", "r²SCAN"]}, "in_HSE06": {"both_charges_can_be_the_lowest": false, "mass_weighted_distortion_angstrom_root_u": 6.5, "note": "The two charges differ in their bonds, so the distortion and any relaxation energy include that rebonding, which may have a barrier.", "from the edges of GaN, eV": {"under_conduction": 2.12}, "from the edges of amorphous Al₂O₃, eV": {"over_valence": 2.37, "under_conduction": 3.07}, "at the fixed atoms of charge −1": {"vertical_level_eV": 3.32, "relaxation_energy_eV": 2.22}}}], "charge_states": [{"charge": "0", "formation_energy_eV": {"HSE06": 0.56, "HISS": 0.35, "r²SCAN": 0.51}, "in_HSE06": {"net_spin_moment_mu_B": 0, "atoms": [{"atom": "O286", "bonds_angstrom": {"Al208": 1.769, "Al259": 1.801, "Al240": 2.009}, "bond_angles_degrees": [116.7, 119.0, 123.6], "iao_charge": -0.87}, {"atom": "N5", "bonds_angstrom": {"O269": 1.441, "Ga16": 1.94, "Ga19": 1.948, "Ga23": 1.968}, "bond_angles_degrees": [89.6, 98.8, 112.8, 114.1, 114.1, 124.5], "iao_charge": -0.48, "iao_charge_in_the_clean_stack": -0.89}, {"atom": "Al220", "bonds_angstrom": {"O269": 1.728, "O254": 1.8, "O242": 1.847, "O282": 1.876, "O193": 2.053}, "iao_charge": 1.31, "iao_charge_in_the_clean_stack": 1.26}, {"atom": "Al173", "bonds_angstrom": {"O201": 1.764, "O221": 1.772, "O265": 1.802, "O172": 1.831}, "bond_angles_degrees": [99.1, 102.6, 104.5, 106.8, 114.9, 126.5], "iao_charge": 1.33, "iao_charge_in_the_clean_stack": 1.32}, {"atom": "O263", "bonds_angstrom": {"Al248": 1.712, "Al252": 1.761}, "bond_angles_degrees": [152.4], "iao_charge": -0.92, "iao_charge_in_the_clean_stack": -0.89}, {"atom": "Al208", "bonds_angstrom": {"O286": 1.769, "O264": 1.774, "O187": 1.775, "N14": 1.855}, "bond_angles_degrees": [101.3, 103.3, 104.8, 108.8, 118.6, 118.7], "iao_charge": 1.28, "iao_charge_in_the_clean_stack": 1.27}, {"atom": "O269", "bonds_angstrom": {"N5": 1.441, "Al220": 1.728}, "bond_angles_degrees": [131.4], "iao_charge": -0.57, "iao_charge_in_the_clean_stack": -0.86}, {"atom": "Al259", "bonds_angstrom": {"O216": 1.789, "O210": 1.795, "O286": 1.801, "N15": 1.836}, "bond_angles_degrees": [92.2, 104.0, 107.8, 109.8, 118.8, 120.5], "iao_charge": 1.27, "iao_charge_in_the_clean_stack": 1.27}], "new_bonds_angstrom": {"N5–O269": 1.44, "O193–Al220": 2.05, "Al208–O286": 1.77, "Al240–O286": 2.01, "Al259–O286": 1.8}, "broken_bonds_angstrom": {"N5–Al220": 2.89, "Al173–O263": 2.66, "Al208–O269": 2.9, "Al259–O269": 2.69}, "largest_move_of_a_host_atom_angstrom": {"within 5 Å": 1.67, "beyond": 0.25}, "included_correction_for_periodic_images_eV": 0.0, "near_atoms_angstrom": {"O286": [0.0, 0.0, 0.0], "Al208": [0.06, -1.56, 0.84], "Al259": [-0.78, 1.36, 0.88], "Al240": [0.54, 0.09, -1.93], "O269": [1.75, 0.7, 1.5], "O282": [2.1, -0.63, -1.22], "O266": [-0.93, -2.08], "O216": [-2.42, 0.81], "Al220": [2.46, 0.81, -0.07], "O193": [1.37, 1.78, -1.5], "O187": [-1.58, 0.54], "Al236": [-2.43, 0.73, -1.35], "O237": [0.16, -1.86, -2.22], "O264": [1.23, -2.77, 0.29], "O210": [-0.67, 3.02, 0.19], "Al183": [-2.9, -0.94, 0.64], "N14": [0.18, -1.57, 2.69], "N15": [1.45, 2.71], "N5": [2.34, 0.72, 2.82], "Ga19": [1.92, -1.11, 3.36], "O242": [4.02, -0.18, 0.07], "O254": [3.24, 2.43, -0.19], "Ga16": [1.01, 2.0, 3.39], "Al248": [3.08, 2.5, -2.05], "Ga23": [4.2, 1.26, 3.2], "O263": [2.87, 3.7, -3.26], "O221": [5.0, 3.12, -1.75], "Al252": [2.06, 4.37, -4.67], "O172": [4.14, -5.41, -1.89], "Al173": [5.03, 4.84, -2.2], "O265": [-4.61, -5.71, -1.55], "O201": [5.33, 4.84, -3.93]}}, "change of HSE06's formation energy in a cell of twice the area, eV": 0.0, "higher_forms_without_the_electronic_search": {"r²SCAN": [{"net_spin_moment_mu_B": 0, "new_bonds_angstrom": {"Al208–O286": 2.03, "O237–O286": 1.45, "Al240–O286": 1.9}, "broken_bonds_angstrom": {"Al220–O282": 2.45, "O237–Al240": 2.52}}, {"eV_higher": 0.56, "net_spin_moment_mu_B": 0, "new_bonds_angstrom": {"Al178–O217": 2.09, "Al195–O286": 1.92, "Al208–O286": 2.28, "O237–O286": 1.44, "Al240–O286": 1.94}, "broken_bonds_angstrom": {"Al195–O237": 2.89, "O237–Al240": 2.8}}, {"eV_higher": 0.67, "net_spin_moment_mu_B": 0, "new_bonds_angstrom": {"O155–Al213": 2.15, "O170–O185": 1.47, "O170–Al236": 1.96, "Al178–O237": 1.75, "Al195–O286": 1.82, "Al203–O286": 1.94, "Al259–O266": 1.9, "Al262–O286": 1.92}, "broken_bonds_angstrom": {"O170–Al178": 4.35, "O170–Al262": 2.72, "O185–Al255": 2.55, "Al195–O237": 3.31, "Al203–O237": 4.25}}, {"eV_higher": 0.7, "net_spin_moment_mu_B": 0, "new_bonds_angstrom": {"Al178–O217": 2.23, "Al203–O286": 1.84, "O250–O286": 1.51, "Al251–O286": 1.88}, "broken_bonds_angstrom": {"O250–Al251": 2.92}}, {"eV_higher": 0.89, "net_spin_moment_mu_B": 0, "new_bonds_angstrom": {"Al203–O286": 1.78, "O237–O286": 1.45}, "broken_bonds_angstrom": {"Al203–O237": 2.56}}, {"eV_higher": 1.88, "net_spin_moment_mu_B": 0, "new_bonds_angstrom": {"O184–O286": 1.56, "Al236–O286": 1.8, "Al241–O286": 2.02}}]}}, {"charge": "−1", "formation_energy_eV": {"HSE06": 2.56, "HISS": 2.92, "r²SCAN": 1.54}, "in_HSE06": {"net_spin_moment_mu_B": 1, "atoms": [{"atom": "O286", "bonds_angstrom": {"Al195": 1.816, "Al262": 1.891, "Al203": 1.966, "Al240": 2.232}, "bond_angles_degrees": [87.6, 94.3, 97.9, 103.1, 110.7, 156.6], "iao_charge": -0.87}, {"atom": "O185", "bonds_angstrom": {"Al255": 1.824, "Al203": 1.933}, "bond_angles_degrees": [159.4], "iao_charge": -0.53}, {"atom": "O170", "bonds_angstrom": {"Al204": 1.763, "Al240": 1.945, "Al236": 1.96}, "bond_angles_degrees": [95.7, 124.3, 135.9], "iao_charge": -0.89, "iao_charge_in_the_clean_stack": -0.89}, {"atom": "Al178", "bonds_angstrom": {"O237": 1.731, "O197": 1.744, "O281": 1.801, "O207": 1.811}, "bond_angles_degrees": [89.2, 96.6, 100.2, 105.7, 123.2, 145.8], "iao_charge": 1.37, "iao_charge_in_the_clean_stack": 1.37}, {"atom": "Al262", "bonds_angstrom": {"O237": 1.758, "O233": 1.8, "O267": 1.86, "O286": 1.891, "O217": 1.891}, "iao_charge": 1.3, "iao_charge_in_the_clean_stack": 1.3}, {"atom": "Al204", "bonds_angstrom": {"O256": 1.752, "O170": 1.763, "O176": 1.785, "O232": 1.797}, "bond_angles_degrees": [97.2, 99.9, 109.4, 111.9, 118.0, 118.0], "iao_charge": 1.35, "iao_charge_in_the_clean_stack": 1.37}, {"atom": "Al195", "bonds_angstrom": {"O286": 1.816, "O264": 1.838, "O260": 1.854, "O205": 1.906, "O282": 1.935}, "iao_charge": 1.3, "iao_charge_in_the_clean_stack": 1.31}, {"atom": "O237", "bonds_angstrom": {"Al178": 1.731, "Al262": 1.758, "Al240": 1.83}, "bond_angles_degrees": [105.9, 121.3, 126.3], "iao_charge": -0.9, "iao_charge_in_the_clean_stack": -0.88}], "new_bonds_angstrom": {"O170–Al204": 1.76, "O170–Al236": 1.96, "Al178–O237": 1.73, "O181–Al209": 2.12, "O185–Al203": 1.93, "Al195–O286": 1.82, "Al203–O286": 1.97, "Al214–O238": 2.09, "O217–Al262": 1.89, "Al240–O286": 2.23, "Al259–O266": 1.89, "Al262–O286": 1.89}, "broken_bonds_angstrom": {"O170–Al178": 4.36, "O170–Al262": 3.1, "O185–Al204": 3.42, "O185–Al262": 2.98, "Al195–O237": 3.31, "Al200–O232": 2.54, "Al203–O237": 4.17, "O238–Al279": 2.44}, "largest_move_of_a_host_atom_angstrom": {"within 5 Å": 2.67, "beyond": 0.43}, "hirshfeld_spins": {"O246": 0.21}, "hyperfine_couplings_MHz": [{"atom": "O185", "isotope": "O-17", "isotropic": -49.0, "principal_values": [-292.3, 72.3, 73.0]}, {"atom": "O246", "isotope": "O-17", "isotropic": -38.2, "principal_values": [-117.2, 1.1, 1.5]}, {"atom": "Al255", "isotope": "Al-27", "isotropic": -36.7, "principal_values": [-38.6, -37.7, -33.9]}, {"atom": "Al203", "isotope": "Al-27", "isotropic": -15.5, "principal_values": [-16.6, -16.4, -13.5]}], "localised_orbitals": [{"eV": 2.65, "spin": "down", "filling": 0.0, "share_on_the_near_atoms": 0.72, "largest_shares": {"O185": 0.67, "O246": 0.2}}], "included_correction_for_periodic_images_eV": 0.08, "near_atoms_angstrom": {"O269": [0.57, 0.14, 0.74], "O266": [-0.6, 1.17, -1.13], "Al259": [-0.8, 1.39, 0.74], "Al208": [0.09, -1.54, 1.0], "O282": [1.96, -0.45, -1.21], "Al240": [0.33, -2.36], "Al220": [2.36, 0.54, 0.53], "O216": [-2.41, 0.73, 0.36], "O187": [-1.51, -2.12, 0.51], "Al236": [-2.2, 0.55, -1.6], "O264": [1.26, -2.68, 0.35], "Al183": [-2.9, -0.93, 0.61], "O286": [0.32, -1.88, -2.48], "Al195": [1.7, -2.36, -1.4], "O210": [-0.59, 3.18, 0.3], "N14": [0.17, -1.61, 2.82], "O193": [1.25, 2.06, -2.24], "O170": [-1.15, 0.32, -3.24], "O237": [1.48, -0.17, -3.87], "Al203": [-0.65, -3.57, -2.73], "O260": [-4.08, -1.7], "O281": [3.58, 0.92, -2.71], "O205": [3.56, -2.35, -1.81], "Al262": [0.88, -1.77, -4.28], "O185": [-1.95, -2.5, -3.68], "Al204": [-1.4, 0.63, -4.96], "Al178": [3.07, 0.34, -4.34], "O233": [0.32, -3.48, -4.43], "O256": [-2.31, 2.11, -4.79], "O217": [2.56, -2.63, -4.43], "O176": [-0.01, 1.22, -5.91], "O267": [0.26, -1.47, -6.0], "Al255": [-3.1, -1.98, -5.0], "O207": [4.5, -0.77, -4.37], "O232": [-2.29, -0.6, -5.92], "O197": [2.78, 0.77, -6.0]}}, "change of HSE06's formation energy in a cell of twice the area, eV": -0.19, "higher_forms_without_the_electronic_search": {"r²SCAN": [{"eV_higher": 0.3, "net_spin_moment_mu_B": 1, "new_bonds_angstrom": {"O170–Al204": 1.95, "O170–Al236": 1.94, "Al178–O237": 1.76, "Al195–O286": 1.83, "Al203–O286": 1.94, "Al259–O266": 1.87, "Al262–O286": 1.94}, "broken_bonds_angstrom": {"O170–Al178": 4.36, "O170–Al262": 2.79, "Al195–O237": 3.24, "Al203–O237": 4.14}}, {"eV_higher": 0.36, "net_spin_moment_mu_B": 1, "new_bonds_angstrom": {"Al208–O286": 1.93, "Al236–O286": 2.0, "Al240–O286": 1.85, "Al247–O266": 2.26}, "broken_bonds_angstrom": {"Al220–O282": 2.45, "O237–Al240": 2.56}}, {"eV_higher": 0.44, "net_spin_moment_mu_B": 1, "new_bonds_angstrom": {"Ga16–O269": 2.21, "Al208–O286": 1.73, "Al240–O286": 1.99, "Al259–O286": 1.83}, "broken_bonds_angstrom": {"Al208–O269": 3.58}}]}}, {"charge": "−2", "in_HSE06": {"net_spin_moment_mu_B": 0, "atoms": [{"atom": "O286", "bonds_angstrom": {"Al195": 1.837, "Al203": 1.881, "Al262": 1.912}, "bond_angles_degrees": [97.0, 111.0, 122.1], "iao_charge": -0.88}, {"atom": "O170", "bonds_angstrom": {"Al204": 1.768, "Al240": 1.936, "Al236": 1.994}, "bond_angles_degrees": [95.6, 125.4, 132.3], "iao_charge": -0.89, "iao_charge_in_the_clean_stack": -0.89}, {"atom": "Al178", "bonds_angstrom": {"O237": 1.734, "O197": 1.74, "O281": 1.801, "O207": 1.804}, "bond_angles_degrees": [89.8, 97.2, 101.1, 105.1, 121.5, 145.3], "iao_charge": 1.37, "iao_charge_in_the_clean_stack": 1.37}, {"atom": "Al262", "bonds_angstrom": {"O237": 1.752, "O217": 1.863, "O267": 1.878, "O286": 1.912}, "iao_charge": 1.29, "iao_charge_in_the_clean_stack": 1.3}, {"atom": "Al173", "bonds_angstrom": {"O201": 1.809, "O221": 1.821, "O265": 1.821, "O172": 1.823}, "bond_angles_degrees": [99.4, 101.7, 104.5, 105.1, 117.1, 126.1], "iao_charge": 1.31, "iao_charge_in_the_clean_stack": 1.32}, {"atom": "O263", "bonds_angstrom": {"Al248": 1.76, "Al252": 1.78}, "bond_angles_degrees": [136.4], "iao_charge": -0.9, "iao_charge_in_the_clean_stack": -0.89}, {"atom": "O185", "bonds_angstrom": {"Al203": 1.762, "Al255": 1.775, "Al257": 2.284}, "bond_angles_degrees": [85.0, 118.5, 139.9], "iao_charge": -0.92}, {"atom": "Al204", "bonds_angstrom": {"O256": 1.756, "O170": 1.768, "O176": 1.784, "O232": 1.788}, "bond_angles_degrees": [98.6, 99.0, 108.8, 113.9, 116.9, 117.7], "iao_charge": 1.35, "iao_charge_in_the_clean_stack": 1.37}], "new_bonds_angstrom": {"O170–Al204": 1.77, "O170–Al236": 1.99, "Al178–O237": 1.73, "O185–Al203": 1.76, "O185–Al257": 2.28, "Al195–O286": 1.84, "Al203–O286": 1.88, "Al214–O238": 2.08, "O217–Al262": 1.86, "Al226–O260": 1.93, "Al259–O266": 1.89, "Al262–O286": 1.91}, "broken_bonds_angstrom": {"O170–Al262": 3.05, "Al173–O263": 2.54, "O185–Al204": 3.69, "O185–Al262": 3.49, "Al195–O237": 3.3, "Al200–O232": 2.62, "Al203–O237": 4.14, "Al203–O260": 2.96, "O238–Al279": 2.54}, "largest_move_of_a_host_atom_angstrom": {"within 5 Å": 2.6, "beyond": 0.48}, "included_correction_for_periodic_images_eV": 0.4, "near_atoms_angstrom": {"O269": [0.18, 0.73], "O266": [-0.63, 1.21, -1.13], "Al259": [-0.78, 1.42, 0.75], "Al208": [0.12, -1.51, 1.0], "O282": [1.95, -0.46, -1.24], "Al240": [0.39, -2.33], "Al220": [2.37, 0.56, 0.52], "O216": [-2.4, 0.76, 0.4], "O187": [-1.49, -2.1, 0.52], "Al236": [-2.22, -1.57], "O264": [1.31, -2.63, 0.39], "Al183": [-2.9, -0.92], "O286": [0.31, -2.09, -2.46], "N14": [0.2, -1.58, 2.83], "O210": [-0.55, 3.2, 0.32], "Al195": [1.76, -2.4], "O193": [1.24, 2.08, -2.21], "O170": [-1.14, 0.26, -3.22], "O237": [1.45, -0.2, -3.82], "Al248": [2.96, 2.5, -2.02], "Al203": [-0.97, -3.42, -2.84], "O281": [3.56, 0.96, -2.71], "Al262": [0.86, -4.27], "O185": [-2.42, -2.63, -3.45], "Al204": [-1.44, 0.6, -4.92], "Al178": [3.02, 0.34, -4.32], "O233": [0.18, -3.42, -4.49], "O256": [-2.32, 2.11, -4.75], "O217": [2.5, -2.67, -4.4], "O263": [2.88, 3.91, -3.07], "Al257": [-3.54, -4.25, -2.28], "O176": [-0.06, 1.21, -5.88], "O221": [4.95, 3.11, -1.65], "O267": [0.31, -1.42, -6.03], "Al255": [-3.11, -2.06, -4.98], "O207": [4.43, -0.78, -4.35], "O232": [-2.3, -0.64, -5.88], "Al252": [1.95, 4.4, -4.5], "O197": [2.73, 0.75, -5.98], "O172": [4.2, -5.35, -1.82], "Al173": [5.04, 4.86, -2.12], "O265": [-4.53, -5.67, -1.58], "O201": [5.25, 4.85, -3.92]}}, "change of HSE06's formation energy in a cell of twice the area, eV": -0.2, "higher_forms_without_the_electronic_search": {"r²SCAN": [{"net_spin_moment_mu_B": 0, "new_bonds_angstrom": {"O170–Al204": 1.88, "O170–Al236": 1.87, "Al178–O237": 1.77, "Al195–O286": 1.82, "Al203–O286": 1.89, "Al259–O266": 1.81, "Al262–O286": 1.94}, "broken_bonds_angstrom": {"O170–Al178": 4.37, "O170–Al262": 2.94, "Al195–O237": 3.18, "Al203–O237": 4.08}}, {"eV_higher": 0.49, "net_spin_moment_mu_B": 0, "new_bonds_angstrom": {"Ga16–O269": 2.08, "Al208–O286": 1.73, "Al240–O286": 1.97, "Al259–O286": 1.86}, "broken_bonds_angstrom": {"Al208–O269": 3.56}}, {"eV_higher": 0.69, "net_spin_moment_mu_B": 0, "new_bonds_angstrom": {"Al208–O286": 1.86, "Al226–O260": 2.19, "Al236–O286": 1.84, "Al240–O286": 1.78, "Al247–O266": 2.01}, "broken_bonds_angstrom": {"Al203–O233": 2.3, "Al220–O282": 2.51, "O237–Al240": 2.58}}, {"eV_higher": 1.62, "net_spin_moment_mu_B": 0, "new_bonds_angstrom": {"Al195–O286": 1.94, "Al208–O286": 1.85, "Al209–O237": 1.91, "O217–Al276": 2.18, "Al226–O260": 1.89, "Al240–O286": 1.88}, "broken_bonds_angstrom": {"Al203–O233": 2.48, "O237–Al240": 3.12}}]}}], "to_add_to_HSE06's_formation_energies_eV": {"with O from amorphous Al₂O₃ that is in equilibrium with the element Al": 5.0}, "charges_tried_and_not_held": {"HSE06": {"+1": "a hole lay in the stack's own filled states, wholly or in part"}, "r²SCAN": {"+2": "a hole lay in the stack's own filled states, wholly or in part", "+1": "a hole lay in the stack's own filled states, wholly or in part"}}, "agreement_of_the_functionals": {"formation_energies_of_one_sign": "3 of 3"}, "run_times": ["r²SCAN relaxation in our DFT code, 31 runs (285 to 286 atoms): 92 to 1,774 s each on 16 vCPUs (AMD EPYC, AMD EPYC 9755, Intel Xeon).", "search of the defect's forms with the learned potential PET-MAD, 2 runs (286 atoms): 763 to 1,103 s each on 16 vCPUs (AMD EPYC).", "r²SCAN single point with a search for lower states in our DFT code, 7 runs (285 to 286 atoms): 141 to 905 s each on 16 vCPUs (AMD EPYC, Intel Xeon).", "r²SCAN rough single points on the proposed forms in our DFT code, 8 runs (286 atoms): 128 to 417 s each on 16 vCPUs (AMD EPYC, Intel Xeon, Intel Xeon Platinum 8375C, Intel Xeon Platinum 8488C).", "relaxations with a learned potential, and not DFT, 6 runs (286 atoms): 12 to 25 s each on one shared H100.", "HSE06 relaxation in our DFT code, 3 runs (285 to 286 atoms): 342 to 1,648 s each on 16 vCPUs (AMD EPYC, Intel Xeon).", "HSE06 single point with a search for lower states in our DFT code (285 atoms): 611 s on 32 vCPUs (AMD EPYC).", "HSE06 relaxation in our DFT code, 2 runs (286 atoms): 590 to 1,602 s each on 32 vCPUs (Intel Xeon).", "HSE06 single point with a search for lower states in our DFT code, 4 runs (286 atoms): 42 to 64 s each on one H100.", "HISS single point with a search for lower states in our DFT code, 3 runs (286 atoms): 68 to 87 s each on one H100.", "HISS single point with a search for lower states in our DFT code (285 atoms): 607 s on 32 vCPUs (AMD EPYC).", "TASK single point with a search for lower states in our DFT code, 3 runs (286 atoms): 13 to 18 s each on one H100.", "TASK single point with a search for lower states in our DFT code (285 atoms): 132 s on 16 vCPUs (AMD EPYC).", "r²SCAN relaxation in our DFT code (285 atoms): 17 s on one H100.", "HSE06 relaxation in our DFT code (570 atoms): 684 s on 60 vCPUs (Intel Xeon).", "HSE06 relaxation in our DFT code, 3 runs (571 atoms): 51 to 105 s each on one H100."]}